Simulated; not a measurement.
{"formula": "FeIr3", "space_group": "Cmmm", "property": "plasma frequency and Fermi velocity", "method": {"name": "r²SCAN", "program": "The DFT code and BoltzTraP2 26.3.1", "known_error": "In our tests on 28 metals, its plasma frequencies missed the measured ones by 13% in the median and were mostly too high, most of all in the magnets Fe and FeSn, at 1.7 and 2.6 times the measured."}, "notes": ["BoltzTraP2 interpolated the bands from 2052 irreducible k-points. The sums over the Fermi surface are at 300 K, without spin–orbit coupling. The plasma frequency is Drude's, unscreened. All electrons are taken to have one mean free path λ, which isn't calculated. Correlations that make electrons heavier are left out.", "These are the figures of the magnetic order that is given, and can change much with that order.", "The remaining notes are on the crystal's structure and ground state.", "r²SCAN puts the magnetic metals Cr, Fe and Co too low in energy beside many of their compounds, so one that has been made can seem unstable, most of all where that element is among its competing phases.", "r²SCAN can give a metal moments that are too large, or that the real one lacks, and can choose the wrong order."], "values": {"plasma_frequency_eV": 5.95, "rms_fermi_velocity_1e5_m_per_s": 4.82, "resistivity_times_mean_free_path_1e-16_ohm_m2": 7.83, "lowest_plasma_frequency_eV": 5.03, "highest_plasma_frequency_eV": 7.38, "resistivity_times_mean_free_path_along_best_axis_1e-16_ohm_m2": 5.71, "resistivity_times_mean_free_path_along_worst_axis_1e-16_ohm_m2": 10.4}, "structure": {"cell": {"a": 5.424, "b": 7.513, "c": 2.713}, "sites": [["Fe", "2a", 0, 0, 0], ["Ir", "2b", 0.5, 0, 0], ["Ir", "4f", 0.25, 0.25, 0.5]], "relaxed_in": "r²SCAN", "starting_structure": "a calculated one from the Alexandria database"}, "ground_state": {"method": "r²SCAN", "program": "dft", "energy_above_hull_meV_per_atom": 7, "magnetic_order": "antiferromagnetic"}, "notes_on_the_results": {"notes": ["The plasma frequency is 7.38 eV along c, 5.14 along a and 5.03 along b, with a root mean square of 5.95. On their own k-mesh, these sums have 0.81 states per eV and atom at the Fermi level.", "The resistivity times λ is 5.71 × 10⁻¹⁶ Ω m² along c, 8.97 along a and 10.4 along b, with a harmonic mean of 7.83."]}, "run_times": {"this_property": ["r²SCAN single point with band energies, 11 runs (8 atoms, 784 k-points, spin-polarised): from 17 s (bands at 132 k-points) to 28 s (bands at 320 k-points) on 16 vCPUs (AMD EPYC), summing to 4.2 min.", "BoltzTraP2, band interpolation and Boltzmann transport, 4 runs (8 atoms, 20 bands): from 20 s (132 irreducible k-points) to 58 s (2,052 irreducible k-points) on 4 vCPUs (AMD EPYC), summing to 2.2 min.", "Together these used 76 vCPU-minutes."]}}